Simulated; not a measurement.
{"formula": "YCuGa", "space_group": "C2/m", "property": "Bader charges", "method": {"name": "r²SCAN, with Bader's analysis of the density", "program": "our DFT code", "known_error": "In our tests on over 100 crystals, our DFT code's and VASP's mean charges of an element differed by 0.01 e in the median, and by about 0.3 e at most, in perchlorates, where our DFT code's match a calculation with all the electrons."}, "notes": ["A Bader charge is not an oxidation state: in a salt it's usually smaller, and in an alloy it also counts how the atoms share the space.", "Our own script averages the atoms' charges, and gives any maximum of the density on a bond between two like atoms of a non-metal or metalloid to those atoms.", "Electrons between the atoms, as in an electride, count as an atom's unless the density has a maximum there."], "caution": "The crystal's structure or ground state is in some doubt; see the notes after the results.", "values": {"mean_charges_e": {"Y": 1.65, "Cu": -0.85, "Ga": -0.8}, "mean_basin_volumes_Å3": {"Y": 15.9, "Cu": 19.2, "Ga": 21.4}}, "structure": {"cell": {"a": 10.102, "b": 4.3, "c": 7.032, "beta": 132.27}, "sites": [["Y", "4i", 0.0373, 0, 0.2948], ["Cu", "4i", 0.3329, 0, 0.2849], ["Ga", "4i", 0.334, 0, 0.8855]], "relaxed_in": "r²SCAN", "starting_structure": "a guess, made by putting other elements into another crystal's structure, and relaxing or resizing it with learned potentials"}, "ground_state": {"method": "r²SCAN", "program": "our DFT code", "energy_above_hull_meV_per_atom": 23, "magnetic_order": "none"}, "notes_on_the_results": {"notes": ["The remaining notes are on the crystal's structure and ground state.", "The crystal lies 23 meV per atom above another structure of this formula, one from Alexandria in space group Pnma."]}, "run_times": {"this_property": ["Our DFT code, r²SCAN single point with Bader charges (6 atoms, 864 k-points): 53 s on 4 vCPUs (Intel Xeon)."]}}